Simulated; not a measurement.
{"formula": "V5W4Rh", "space_group": "P4/mmm", "property": "electric field gradients and quadrupole couplings", "method": {"name": "r²SCAN", "program": "dft", "known_error": "In our tests on 74 crystals, 83 quadrupole couplings of various elements lay typically 10% from the measured ones, and within 25% four times in five, though small ones can be far off."}, "notes": ["The gradients are for atoms at rest. Vzz is the tensor's principal value of largest size. A coupling is the size of eQVzz/h, for the isotope's tabulated quadrupole moment Q (Stone, IAEA, INDC(NDS)-0833, 2021). A site's number counts its element's sites in the structure's order.", "Spin–orbit coupling is left out, which can move the gradients at and beside W. In our tests it moved some heavy elements' by next to nothing, and Bi's in Bi₂Se₃ by over half.", "We haven't compared a gradient at W2 with measurement, so the known error doesn't cover it."], "caution": "Some of these results are doubtful; see the notes after them.", "structure": {"cell": {"a": 3.057, "c": 15.277}, "sites": [["V", "1a", 0, 0, 0], ["V", "2g", 0, 0, 0.2021], ["V", "2g", 0, 0, 0.3993], ["W", "2h", 0.5, 0.5, 0.1004], ["W", "2h", 0.5, 0.5, 0.3026], ["Rh", "1d", 0.5, 0.5, 0.5]], "relaxed_in": "r²SCAN", "starting_structure": "a calculated one from the Alexandria database"}, "values": {"sites": {"V1": {"Vzz_1e21_V_per_m2": 0.31, "asymmetry": 0.0, "Vzz_axis": "along c", "isotope": "51V", "quadrupole_coupling_size_MHz": 0.387, "highest_NQR_line_MHz": 0.083}, "V2": {"Vzz_1e21_V_per_m2": -0.11, "asymmetry": 0.0, "Vzz_axis": "along c", "isotope": "51V", "quadrupole_coupling_size_MHz": 0.139, "highest_NQR_line_MHz": 0.03}, "V3": {"Vzz_1e21_V_per_m2": 0.22, "asymmetry": 0.0, "Vzz_axis": "along c", "isotope": "51V", "quadrupole_coupling_size_MHz": 0.282, "highest_NQR_line_MHz": 0.061}, "W1": {"Vzz_1e21_V_per_m2": null}, "W2": {"Vzz_1e21_V_per_m2": 8.66, "asymmetry": 0.0}, "Rh": {"Vzz_1e21_V_per_m2": -9.24, "asymmetry": 0.0}}}, "ground_state": {"method": "r²SCAN", "program": "dft", "energy_above_hull_meV_per_atom": 58, "magnetic_order": "none"}, "notes_on_the_results": {"notes": ["In 10²¹ V/m², Vzz comes out as −0.71 (asymmetry 0.00) at W1. That isn't given as a value, since it changes much with the k-points.", "At V2, a coarser mesh of k-points changes the gradient by 7%.", "At V3, a coarser mesh of k-points changes the gradient by 7%.", "By Löwdin's projections, V1's d orbitals hold 3.98 electrons, and dxy + dx²−y² − (dxz + dyz)/2 − dz² is −0.01, with z along the axis of Vzz; V2's d orbitals hold 3.97 electrons, and dxy + dx²−y² − (dxz + dyz)/2 − dz² is 0.00, with z along the axis of Vzz; V3's d orbitals hold 3.87 electrons, and dxy + dx²−y² − (dxz + dyz)/2 − dz² is +0.03, with z along the axis of Vzz. These counts move charge from anions to cations, so they compare only between sites with like neighbours, and to about 0.03 electron. A positive imbalance makes Vzz more positive, but uneven p orbitals, which aren't counted, often outweigh it.", "At W2 and Rh, a coarser mesh of k-points may change the gradient by up to a quarter, or by 0.04 × 10²¹ V/m² where it is small."]}, "run_times": {"this_property": ["r²SCAN single point with electric field gradients (10 atoms, 2,888 k-points): 22 s on 16 vCPUs (AMD EPYC).", "r²SCAN single point with electric field gradients (10 atoms, 1,350 k-points): 35 s on 4 vCPUs (AMD EPYC).", "r²SCAN single point (10 atoms, 676 k-points): 33 s on 4 vCPUs (AMD EPYC).", "Together these used 10 vCPU-minutes."]}}